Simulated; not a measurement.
{"formula": "YPd0.238Ni0.762Al", "space_group": "P-62m", "property": "random alloy", "of": {"alloy": "YPd1-xNixAl", "x": 0.762}, "method": {"name": "r²SCAN on a special quasirandom cell of 63 atoms, at 0 K and without the entropy of mixing", "program": "The DFT code, and icet 4.0 for the arrangement", "known_error": "We have no test on such alloys, and in our tests on eight alloys of two metals, the mixing energy missed the measured or fitted one by 17 meV per atom on average, and by 48 in Cu–Au."}, "notes": ["Neither end member was found to have moments, and the cell was calculated without spin.", "The distances are means over each shared site's 9 nearest atoms.", "Pd is spread evenly over 2 kinds of site, though real atoms may prefer one."], "values": {"mixing_energy_meV_per_atom": 3.0, "interaction_parameter_eV_per_shared_site": 0.05, "formation_energy_eV_per_atom": -0.661, "density_g_per_cm3": 5.56, "volume_Å3_per_atom": 18.5, "volume_above_vegards_law_percent": 0.1, "mean_nearest_neighbour_distances_Å": {"Y–Pd": 2.94, "Y–Ni": 2.87, "Pd–Al": 2.68, "Ni–Al": 2.64}}, "structure": {"cell": {"a": 7.006, "c": 3.916}, "sites": [["Y", "3f", 0.4171, 0, 0], [{"Pd": 0.238, "Ni": 0.762}, "1a", 0, 0, 0], [{"Pd": 0.238, "Ni": 0.762}, "2d", "1/3", "2/3", 0.5], ["Al", "3g", 0.7654, 0, 0.5]], "relaxed_in": "r²SCAN", "starting_structure": "one between the relaxed YPdAl and YNiAl, both begun in the structure of YPdAl, which is a calculated one from the Materials Project"}, "ground_state": {"method": "r²SCAN", "program": "dft", "energy_above_hull_meV_per_atom": 16}, "notes_on_the_results": {"notes": ["Among measured and predicted phases the hull is of YNiAl (Pnma) and Y3NiPd2Al3 (P-62m), and lies 13 meV per atom below the end members in this structure, from which the mixing energy is taken.", "The mixing energy takes the end members on the cell's own k-points, and would be 3.7 meV per atom with them on their usual meshes. In our tests on small cells of metals, the k-points left errors of up to 4 meV per atom in the mixing energy.", "The structure is the supercell's average, in YPdAl's symmetry, and the atoms lie up to 0.13 Å from its sites. A learned potential took the relaxation's first steps, and DFT finished it.", "The formation energy is relative to hcp Y (ferromagnetic in r²SCAN, unlike the real metal; the moments lower that metal by about 40 meV per Y atom), ferromagnetic fcc Ni, fcc Pd (ferromagnetic in r²SCAN, unlike the real metal; the moments lower that metal by about 10 meV per Pd atom) and fcc Al."]}, "run_times": {"this_property": ["r²SCAN single point, 11 runs: from 8 s (9 atoms, 225 k-points, light settings) to 30 s (18 atoms, 5×5×5 k-mesh, spin-polarised, light settings) on 4 vCPUs (AMD EPYC), summing to 3.0 min.", "r²SCAN single point, 3 runs (18 atoms, spin-polarised, light settings): from 21 s (180 k-points) to 29 s (162 k-points) on 16 vCPUs (AMD EPYC), summing to 73 s.", "r²SCAN relaxation (9 atoms, 250 k-points, 6 steps): 24 s on 4 vCPUs (AMD EPYC).", "r²SCAN relaxation (9 atoms, 588 k-points, 6 steps): 13 s on 16 vCPUs (AMD EPYC).", "r²SCAN single point with band energies (9 atoms, 360 k-points, bands at 134 k-points): 12 s on 16 vCPUs (AMD EPYC).", "The learned potential PET-OMat, first guess at the structure, which DFT may not use (9 atoms): 10 s on 4 vCPUs (Intel Xeon).", "r²SCAN single point, 15 runs (9 atoms): from 8 s (250 k-points, light settings) to 28 s (225 k-points, spin-polarised, light settings) on 4 vCPUs (AMD EPYC), summing to 4.1 min.", "r²SCAN single point, 6 runs: from 12 s (18 atoms, 5×5×5 k-mesh, spin-polarised, light settings) to 2.6 min (63 atoms, 80 k-points) on 16 vCPUs (AMD EPYC), summing to 4.1 min.", "r²SCAN relaxation, 3 runs (9 atoms): from 24 s (112 k-points, 8 steps) to 28 s (270 k-points, 5 steps) on 4 vCPUs (AMD EPYC), summing to 76 s.", "r²SCAN relaxation, 2 runs: 12 s (9 atoms, 637 k-points, 5 steps) and 3.7 min (63 atoms, 36 k-points, 7 steps) on 16 vCPUs (AMD EPYC).", "r²SCAN single point with band energies (9 atoms, 360 k-points, bands at 144 k-points): 10 s on 16 vCPUs (AMD EPYC).", "The learned potential PET-MAD, relaxations of the shaken end members, with the choice of their supercell (63 atoms): 24 s on 4 vCPUs (Intel Xeon).", "icet and the learned potential PET-MAD, search for a special quasirandom structure, and its relaxation to start DFT from (63 atoms): 28 s on 4 vCPUs (Intel Xeon).", "Together these used 3.3 vCPU-hours.", "Its runs, timed or not, include those on its pure end members."]}}